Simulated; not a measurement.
{"formula": "RbCuO", "space_group": "I4/mmm", "property": "vacancy", "of": {"defect": "Cu vacancy", "charge": 0}, "method": {"name": "r²SCAN supercell, relaxed in a fixed cell", "program": "dft", "known_error": "In 25 pure metals the vacancy's energy was 0.3 eV from the measured one on average and up to 1.1 eV off, and five vacancies other than O's in compounds with a gap were 0.2 to 1.1 eV too low; no alloy or metallic compound was checked, and of magnetic compounds only two oxides, whose O vacancies were 0.3 and 0.9 eV too high."}, "notes": ["It is in a supercell of 60 atoms that repeats every 11.0 Å.", "In the compound the chemical potential of Cu is at most its element's, and wherever it is lower, the vacancy costs less by as much.", "Only the neutral defect was calculated, though in a crystal with a gap a charged one may cost less.", "The remaining notes are on the crystal's structure and ground state.", "r²SCAN puts Cu's and Ag's filled d levels too high, so such a compound's gap is typically 0.8 to 1.5 eV too narrow, and can close."], "caution": "Some of these results are doubtful; see the notes after them.", "structure": {"cell": {"a": 9.477, "c": 5.822}, "sites": [["Rb", "8i", 0.3047, 0, 0], ["Cu", "8h", 0.3645, 0.3645, 0], ["O", "8j", 0.2286, 0.5, 0]], "relaxed_in": "r²SCAN", "starting_structure": "a calculated one from the Materials Project"}, "values": {"formation_energy_with_its_atom_put_in_its_element_eV": 1.41, "the_same_with_no_atom_moved_eV": 1.82, "element_as": "fcc Cu (space group Fm-3m)", "change_of_net_moment_muB": 1.0}, "ground_state": {"method": "r²SCAN", "program": "dft", "energy_above_hull_meV_per_atom": 0, "magnetic_order": "none"}, "notes_on_the_results": {"notes": ["Relaxing moves the nearest atoms: 2 O by 0.32 Å outwards.", "The crystal's gap in r²SCAN is 1.49 eV, and the vacancy leaves 1.0 empty states about 0.1 eV above the valence band.", "Many real oxides, nitrides and halides trap a hole on one or two anions beside a cation's vacancy, and a functional without exact exchange tends to spread it. So such a vacancy's empty levels may lie much deeper in the gap, and nothing here shows that it is a shallow acceptor.", "A learned potential (PET-OMat) gave DFT its first guess, and found no other low minimum by pushing the atoms around this vacancy. From the undistorted crystal, DFT reached the same energy.", "The remaining notes are on the crystal's structure and ground state.", "The crystal's relaxation began in space group I-4m2 with 12 atoms in the primitive cell, and ended within 0.03 Å of the higher symmetry of space group I4/mmm."]}, "run_times": {"this_property": ["The learned potential PET-OMat, relaxations of a supercell with a vacancy (59 atoms, 1 defect position): 47 s on 16 vCPUs (AMD EPYC).", "r²SCAN relaxation in a fixed cell, 5 runs (9 k-points, 5 steps): from 26 s (59 atoms) to 79 s (59 atoms, spin-polarised) on 16 vCPUs, summing to 3.9 min.", "r²SCAN single point, 6 runs (59 atoms, spin-polarised): from 28 s (9 k-points) to 68 s (18 k-points) on 16 vCPUs, summing to 4.5 min.", "r²SCAN single point, 2 runs (12 atoms): 13 s (45 k-points) and 19 s (90 k-points) on 4 vCPUs (AMD EPYC).", "Together these used 2.5 vCPU-hours.", "Its runs, timed or not, include those on the perfect crystal, but not any shared ones behind its element's energy."]}}